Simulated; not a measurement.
{"material": "amorphous SiO₂/largely crystalline HfO₂ with an oxide layer of 50% Ge and 50% Y", "family": "dipole layers between amorphous silica and largely crystalline hafnia", "design": {"dopant": "Y", "codopant": "Ge", "share": 50}, "added_cations_1e14_per_cm2": {"Ge": 3.63, "Y": 3.63}, "method": "Learned potentials made this structure. NEP89 quenched the two films, and PET-MAD relaxed them, and then, with every mass set to 25 u, melted the middle of the stack at 5000 K, held it at 3200 K for 4.5 ps, cooled it to 1400 K in 9 ps and then to 100 K, and relaxed it. r²SCAN at 500 eV (PAW, Γ point, dipole correction) then relaxed it for up to 12 steps, towards 0.12 eV/Å. Atoms tagged 0 stayed where the potentials put them, and those tagged 2 moved as one body. The undoped stacks' and crystalline oxides' values were calculated beforehand in the DFT code, with the same PAW files. A threshold shift is the vacuum step of a blank, which is the same stack with a layer of HfO₂, less this stack's.", "check_against_measurements": "This method missed its check: for six elements, differences between mean shifts were 0.32 V off, where 0.25 was allowed and predicting no change gives 0.44. That supports a large change's direction, and not its size. The other quantities are unchecked. No measured shift was compared for Ge. Measured with Y alone, in other stacks: −0.14 V for 0.1 nm of its oxide, and −0.22 V for 0.7 nm (Zheng et al., IEEE Transactions on Electron Devices, 2022).", "limits": "There is no silicon channel, gate metal or fixed charge, and the layer was put at the interface by hand. The potentials have no explicit long-range electrostatics. PET-MAD's energies favour large dipoles more than r²SCAN's do, so it probably exaggerates differences between layers. The slab's free faces can set its gap. The melt's height is fixed by an assumed volume for each oxide, which the added thickness mostly repeats.", "note": "This is one small glass. Its step scatters from glass to glass by 0.6 to 1.2 V, depending on the layer, so only the mean of many is a prediction. A state's shares are as the DFT code divides it among the atoms, and another division would give other shares.", "zero_of_the_shifts": "The blank only adds HfO₂ to HfO₂, which should shift nothing, yet its vacuum step lies 0.26 ± 0.05 V from that of the stack with no layer, for an unknown cause. So the zero of these shifts is unsure by about that much, and those from the blank were mostly more negative than the measured ones. This layer's mean shift is negative from the blank and positive from the stack with no layer, so the calculation doesn't show which way it moves a threshold.", "threshold_shift_of_all_cells_V": {"mean": -0.162, "standard_error": 0.073, "cells": 127, "mean_from_the_stack_with_no_layer": 0.098}, "r2SCAN": {"vacuum_step_hafnia_less_silica_eV": -1.628, "slab_gap_eV": 1.779, "highest_filled_state_shares": {"O": 0.9, "Si": 0.0, "Hf": 0.01, "Ge": 0.06, "Y": 0.02}, "lowest_empty_state_shares": {"O": 0.92, "Si": 0.0, "Hf": 0.08, "Ge": 0.0, "Y": 0.0}, "threshold_shift_V": 0.01, "largest_force_left_eV_per_angstrom": 1.584, "dopants": {"Ge": {"effective_coordination_number": 3.48, "oxygen_bond_angstrom": 1.786, "share_of_its_oxygens_on_Si": 0.46, "share_of_its_oxygens_on_Hf": 0.23}, "Y": {"effective_coordination_number": 5.62, "oxygen_bond_angstrom": 2.27, "share_of_its_oxygens_on_Si": 0.17, "share_of_its_oxygens_on_Hf": 0.75}}, "Si_O_Si_bridges": 42, "oxygens_on_one_Si": 12, "O_O_bonds": 1}, "structure_from_the_learned_potentials": {"cell_angstrom": [10.5, 10.5, 29.0], "elements": "O O O O Si O Si O O O O O Si O O Si Si Si O Si Si O O O Si O Si O O Si O O O Si O O O O O Si Si O O Si O O O O O Si Si O O O O O O Si Si O Si O O O Si Si O O Si O O Si O O Hf Hf O O O O O O O O O Hf Hf O Hf O Hf Hf Hf Hf O O Hf O Hf O O O O O O O O Hf Hf O Hf Hf Hf O O O Hf O O O O O O Hf O Hf O O O O O O Hf Hf O O O Hf O O O O Hf Hf O O O O O O O Ge Ge O O Y O Y Y O Y O O Ge Ge O", "tags": "1011000011011110101110010000111011011111000100010111010000001110010100101121121211222112121112222122121112122222112222212112111112122121111222121111111111111111111111", "positions_angstrom": [[3.016, 8.271, 10.144], [8.443, 6.073, 7.731], [7.008, 4.323, 14.472], [6.087, 0.271, 12.049], [9.724, 2.888, 8.213], [2.887, 0.908, 7.917], [4.263, 3.494, 6.885], [10.034, 6.24, 5.722], [0.658, 9.116, 10.124], [2.066, 0.19, 11.614], [4.219, 4.968, 6.218], [10.443, 7.422, 15.083], [3.532, 1.769, 9.117], [5.042, 6.538, 10.224], [2.168, 3.267, 12.344], [7.697, 0.242, 5.742], [2.626, 1.74, 11.781], [8.454, 5.959, 6.098], [6.574, 1.925, 9.968], [10.418, 2.38, 15.04], [5.358, 6.078, 11.76], [3.634, 6.554, 8.08], [2.22, 6.694, 5.916], [0.781, 3.812, 15.201], [1.938, 1.7, 6.831], [7.77, 4.581, 5.508], [6.352, 8.117, 6.002], [4.83, 7.526, 5.858], [9.044, 6.308, 10.342], [5.968, 0.524, 10.456], [7.543, 4.293, 9.498], [3.028, 2.708, 6.129], [8.912, 8.812, 8.862], [8.749, 5.325, 9.12], [8.655, 2.882, 7.025], [9.095, 2.131, 9.525], [4.6, 4.618, 11.983], [2.637, 5.339, 13.619], [2.51, 2.227, 10.242], [7.814, 2.878, 10.273], [7.491, 9.409, 8.386], [9.236, 10.458, 5.299], [0.541, 7.594, 7.816], [1.963, 9.093, 11.147], [6.641, 9.567, 5.27], [3.904, 3.24, 8.477], [10.012, 4.357, 8.847], [6.718, 9.796, 9.737], [6.643, 8.289, 7.585], [3.51, 6.751, 9.75], [8.51, 6.448, 11.882], [4.01, 1.615, 12.574], [7.672, 0.173, 7.377], [1.906, 8.3, 12.538], [0.144, 10.117, 7.584], [0.609, 8.67, 5.415], [5.844, 3.1, 6.714], [0.024, 8.908, 8.664], [0.727, 7.261, 6.216], [7.322, 1.73, 5.19], [2.963, 4.708, 12.081], [9.572, 1.94, 16.359], [2.623, 5.668, 10.737], [1.306, 0.767, 5.659], [0.179, 10.134, 5.953], [5.033, 0.569, 13.299], [0.671, 2.4, 7.632], [4.69, 7.082, 12.8], [3.73, 6.478, 6.482], [7.495, 7.1, 5.456], [4.488, 0.67, 9.823], [7.357, 3.101, 6.097], [7.129, 5.336, 20.05], [5.186, 1.907, 20.184], [7.386, 7.107, 23.382], [8.697, 5.317, 18.838], [7.995, 7.396, 19.101], [8.534, 1.858, 23.809], [7.381, 7.583, 14.642], [8.86, 3.609, 21.996], [2.1, 2.043, 19.391], [10.382, 8.87, 20.189], [3.284, 5.354, 23.807], [0.886, 3.605, 21.804], [0.847, 8.857, 23.762], [4.014, 8.621, 17.09], [8.75, 1.683, 18.155], [8.535, 8.856, 23.81], [5.967, 3.654, 19.599], [6.135, 3.61, 21.797], [3.392, 8.033, 13.975], [0.892, 3.623, 19.667], [1.508, 7.392, 19.639], [7.386, 3.608, 23.383], [3.29, 8.861, 23.806], [6.094, 8.859, 23.751], [4.726, 8.86, 22.276], [10.122, 5.321, 20.26], [9.978, 8.858, 22.287], [3.289, 1.858, 23.806], [0.198, 7.223, 18.161], [3.605, 3.608, 21.989], [9.371, 2.695, 13.865], [4.719, 3.421, 17.901], [5.831, 8.554, 17.943], [3.61, 7.108, 21.996], [0.981, 1.236, 14.708], [4.725, 1.86, 22.276], [7.389, 0.106, 23.383], [0.845, 1.859, 23.764], [9.977, 1.859, 22.288], [2.139, 3.606, 23.386], [3.692, 5.216, 18.126], [2.525, 5.257, 16.415], [8.858, 7.111, 21.991], [6.089, 5.358, 23.754], [2.139, 7.108, 23.387], [6.136, 7.106, 21.795], [0.888, 7.11, 21.803], [4.678, 5.301, 20.094], [3.609, 0.11, 21.99], [3.211, 7.22, 18.296], [4.579, 7.414, 15.594], [2.144, 0.107, 23.388], [2.455, 8.905, 15.701], [9.19, 8.854, 18.513], [7.864, 3.365, 18.85], [0.116, 0.039, 18.008], [7.856, 3.101, 11.842], [0.842, 5.362, 23.755], [10.321, 4.051, 18.055], [8.532, 5.36, 23.806], [4.723, 5.357, 22.278], [6.01, 7.077, 19.504], [6.093, 1.86, 23.75], [5.04, 8.724, 20.266], [4.281, 0.224, 17.317], [5.068, 1.813, 16.446], [6.758, 1.503, 17.491], [8.862, 0.108, 21.997], [0.888, 0.107, 21.807], [6.137, 0.107, 21.797], [1.182, 0.319, 19.685], [9.973, 5.361, 22.282], [4.236, 9.72, 13.631], [9.19, 5.351, 12.875], [9.399, 9.73, 14.086], [2.33, 9.231, 19.425], [3.69, 2.952, 15.318], [5.685, 1.15, 14.638], [8.503, 5.738, 16.852], [8.901, 8.225, 14.955], [8.24, 3.912, 13.358], [10.045, 1.882, 20.038], [8.09, 10.449, 19.06], [0.174, 5.739, 16.415], [5.598, 5.9, 17.807], [0.561, 9.957, 15.789], [6.528, 6.039, 15.761], [6.947, 6.03, 11.902], [5.843, 10.497, 19.224], [2.104, 5.25, 19.422], [8.835, 7.956, 12.305], [2.543, 4.164, 15.01], [9.11, 9.745, 12.293], [9.008, 9.071, 16.534]]}, "structure_after_r2SCAN": {"cell_angstrom": [10.5, 10.5, 29.0], "elements": "O O O O Si O Si O O O O O Si O O Si Si Si O Si Si O O O Si O Si O O Si O O O Si O O O O O Si Si O O Si O O O O O Si Si O O O O O O Si Si O Si O O O Si Si O O Si O O Si O O Hf Hf O O O O O O O O O Hf Hf O Hf O Hf Hf Hf Hf O O Hf O Hf O O O O O O O O Hf Hf O Hf Hf Hf O O O Hf O O O O O O Hf O Hf O O O O O O Hf Hf O O O Hf O O O O Hf Hf O O O O O O O Ge Ge O O Y O Y Y O Y O O Ge Ge O", "tags": "1011000011011110101110010000111011011111000100010111010000001110010100101121121211222112121112222122121112122222112222212112111112122121111222121111111111111111111111", "positions_angstrom": [[2.965, 8.453, 9.903], [8.443, 6.073, 7.731], [6.923, 4.314, 14.303], [6.198, 0.487, 11.859], [9.724, 2.888, 8.213], [2.887, 0.908, 7.917], [4.263, 3.494, 6.885], [10.034, 6.24, 5.722], [0.595, 9.103, 10.165], [1.982, 0.207, 11.601], [4.219, 4.968, 6.218], [10.554, 7.784, 14.399], [3.437, 1.809, 9.146], [4.98, 6.909, 10.345], [2.263, 3.483, 12.259], [7.697, 0.242, 5.742], [2.459, 1.798, 11.876], [8.454, 5.959, 6.098], [6.525, 1.989, 9.667], [10.709, 2.62, 14.275], [5.463, 6.208, 11.719], [3.634, 6.554, 8.08], [2.22, 6.694, 5.916], [0.988, 4.009, 14.673], [1.938, 1.7, 6.831], [7.77, 4.581, 5.508], [6.352, 8.117, 6.002], [4.83, 7.526, 5.858], [9.227, 6.361, 10.274], [5.946, 0.627, 10.275], [7.542, 4.393, 9.451], [3.028, 2.708, 6.129], [8.907, 8.829, 8.901], [8.795, 5.36, 9.095], [8.655, 2.882, 7.025], [9.068, 2.18, 9.544], [4.652, 4.784, 11.795], [2.72, 5.656, 13.308], [2.378, 2.209, 10.268], [7.72, 2.934, 10.146], [7.491, 9.409, 8.386], [9.236, 10.458, 5.299], [0.541, 7.594, 7.816], [2.011, 9.165, 11.052], [6.641, 9.567, 5.27], [3.904, 3.24, 8.477], [10.012, 4.357, 8.847], [6.657, 9.815, 9.685], [6.643, 8.289, 7.585], [3.513, 6.927, 9.665], [8.592, 6.616, 11.735], [3.946, 1.647, 12.494], [7.672, 0.173, 7.377], [2.195, 8.276, 12.383], [0.144, 10.117, 7.584], [0.609, 8.67, 5.415], [5.844, 3.1, 6.714], [0.024, 8.908, 8.664], [0.727, 7.261, 6.216], [7.322, 1.73, 5.19], [3.013, 4.876, 11.835], [10.098, 1.911, 15.624], [2.625, 5.81, 10.544], [1.306, 0.767, 5.659], [0.179, 10.134, 5.953], [5.123, 0.697, 13.059], [0.671, 2.4, 7.632], [5.154, 6.982, 13.105], [3.73, 6.478, 6.482], [7.495, 7.1, 5.456], [4.412, 0.72, 9.839], [7.357, 3.101, 6.097], [7.602, 5.565, 19.521], [5.483, 2.22, 19.555], [7.656, 7.372, 22.743], [9.056, 5.531, 18.118], [8.273, 7.662, 18.329], [8.804, 2.122, 23.171], [7.404, 8.1, 14.371], [9.13, 3.874, 21.358], [2.355, 2.245, 18.677], [10.682, 9.068, 19.539], [3.554, 5.619, 23.168], [1.156, 3.87, 21.165], [1.117, 9.122, 23.123], [3.764, 9.138, 16.952], [9.16, 1.936, 17.477], [8.805, 9.12, 23.171], [6.335, 3.947, 19.006], [6.405, 3.874, 21.158], [3.632, 8.132, 13.854], [1.177, 3.815, 19.028], [1.612, 7.406, 19.034], [7.656, 3.872, 22.744], [3.56, 9.126, 23.167], [6.364, 9.124, 23.112], [4.996, 9.124, 21.638], [10.511, 5.714, 19.56], [10.248, 9.123, 21.649], [3.559, 2.123, 23.167], [0.417, 7.359, 17.453], [3.876, 3.872, 21.35], [9.491, 2.952, 13.329], [5.065, 3.79, 17.349], [5.762, 8.821, 17.838], [3.88, 7.373, 21.358], [1.275, 1.559, 13.657], [4.995, 2.124, 21.637], [7.659, 0.371, 22.744], [1.115, 2.124, 23.126], [10.247, 2.123, 21.65], [2.409, 3.871, 22.748], [3.99, 5.571, 17.523], [2.68, 5.502, 15.952], [9.128, 7.376, 21.353], [6.359, 5.623, 23.115], [2.409, 7.372, 22.748], [6.406, 7.371, 21.156], [1.158, 7.375, 21.164], [5.053, 5.572, 19.505], [3.879, 0.375, 21.351], [3.438, 7.425, 18.04], [4.566, 7.677, 15.647], [2.414, 0.372, 22.749], [2.52, 9.231, 15.373], [9.54, 9.102, 17.835], [8.213, 3.596, 18.261], [0.393, 0.294, 17.38], [7.573, 3.177, 11.715], [1.112, 5.627, 23.116], [10.564, 4.184, 17.412], [8.802, 5.625, 23.167], [4.993, 5.622, 21.64], [6.452, 7.167, 19.021], [6.363, 2.125, 23.111], [5.466, 9.032, 19.405], [4.607, 0.576, 16.946], [5.348, 2.168, 15.999], [7.122, 1.808, 16.927], [9.132, 0.372, 21.358], [1.158, 0.371, 21.168], [6.407, 0.372, 21.158], [1.442, 0.559, 19.062], [10.243, 5.626, 21.643], [4.505, 9.755, 13.41], [9.11, 5.558, 12.874], [9.533, 10.141, 13.434], [2.548, 9.486, 18.564], [3.865, 3.17, 14.949], [5.877, 1.327, 14.314], [8.721, 5.94, 16.155], [9.024, 8.62, 14.282], [8.14, 4.049, 13.115], [10.344, 2.107, 19.397], [8.481, 10.731, 18.421], [0.284, 6.034, 15.561], [6.023, 6.158, 17.294], [0.675, 10.375, 15.076], [6.546, 6.363, 15.137], [7.055, 6.147, 11.638], [6.317, 10.976, 18.662], [2.441, 5.36, 18.831], [8.895, 8.148, 12.135], [2.736, 4.369, 14.576], [9.078, 9.979, 11.668], [9.251, 9.441, 15.89]]}, "run_times": ["melt and quench of 2 cells with the learned potential PET-MAD, 64 runs (166 atoms): 2,985 to 5,822 s each on 4 vCPUs (AMD EPYC, Intel Xeon).", "r²SCAN relaxation, 128 runs (166 atoms): 103 to 894 s each on 16 vCPUs (AMD EPYC, Intel Xeon).", "HSE06 single point, 4 runs (166 atoms): 470 to 863 s each on 16 vCPUs (AMD EPYC, Intel Xeon)."]}